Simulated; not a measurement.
{"formula": "Cu3Mn(SeO3)4", "space_group": "P-1", "property": "refractive index and optical absorption", "method": {"name": "r²SCAN+U by independent particles, moved to HSE06's gap, without excitons, local fields, phonons or spin–orbit coupling", "program": "dft", "known_error": "We have no test on magnets, and in our tests on 54 other crystals with direct gaps over 1.2 eV, it missed the refractive index measured below the gap by 3% on average."}, "notes": ["HSE06 can hold up moments and open a false gap in a compound that is really a metal, as many with one d electron or a mixed valence are.", "The onsets share the error of HSE06's gap. In our tests on 44 magnetic insulators of 3d metals, HSE06 missed the measured gap, mostly an edge of absorption, by 0.7 eV on average, and was usually too wide.", "Coordinates of k are in the reciprocal axes of the conventional cell.", "The remaining notes are on the crystal's structure and ground state.", "r²SCAN binds monovalent Cu in oxides too weakly against divalent Cu and the metal, by about 0.1 eV for each Cu atom in our test against measurement. So it makes Cu₂O unstable against CuO and Cu, though the real one is stable.", "r²SCAN+U can choose the wrong magnetic order, or give one to a crystal that really has none."], "caution": "Some of these results are doubtful; see the notes after them.", "structure": {"cell": {"a": 5.282, "b": 6.053, "c": 7.421, "alpha": 90.17, "beta": 91.37, "gamma": 91.6}, "sites": [["Cu", "1a", 0, 0, 0], ["Cu", "1b", 0, 0, 0.5], ["Cu", "1e", 0.5, 0.5, 0], ["Mn", "1h", 0.5, 0.5, 0.5], ["Se", "2i", 0.0053, 0.4568, 0.2429], ["Se", "2i", 0.4964, 0.0379, 0.7542], ["O", "2i", 0.0975, 0.2945, 0.0686], ["O", "2i", 0.1069, 0.3024, 0.4251], ["O", "2i", 0.1651, 0.0681, 0.7462], ["O", "2i", 0.3217, 0.5715, 0.7586], ["O", "2i", 0.3968, 0.8073, 0.4204], ["O", "2i", 0.4099, 0.7942, 0.0698]], "relaxed_in": "r²SCAN+U (U = 1.7 eV on Mn)", "starting_structure": "a calculated one from the Materials Project"}, "values": {"refractive_index_at_long_wavelengths": 2.15, "electronic_permittivity": 4.64, "refractive_index_at_589_nm": 2.42, "refractive_index_at_589_nm_by_polarisation": {"at 15° from a": 2.33, "at 16° from b": 2.38, "at 9° from c": 2.54}, "birefringence_at_long_wavelengths": 0.142, "birefringence_at_589_nm": 0.21, "abbe_number": null, "onset_of_direct_absorption_at_1_per_μm_eV": 2.07, "onset_above_band_gap_eV": 0.19, "onset_of_direct_absorption_at_10_per_μm_eV": 3.07, "direct_absorption_at_589_nm_per_μm": 3.2, "efficiency_of_an_ideal_solar_cell_0.5_μm_thick_by_direct_absorption_percent": 15.6}, "ground_state": {"method": "r²SCAN+U", "program": "dft", "energy_above_hull_meV_per_atom": 26, "magnetic_order": "ferrimagnetic"}, "notes_on_the_results": {"notes": ["Every transition is moved up by 1.60 eV, which makes the least direct gap 2.07 eV, as in HSE06. The band gap in HSE06 is 1.89 eV, and without phonons nothing is absorbed between the two.", "The transition across r²SCAN+U's least direct gap, at a point near k = (−0.18, 0.2, 0.08), is weak: its Kane energy 2|p|²/m is 0.02 eV, as a mean over polarisations. No transition at that point up to 3.0 eV higher has a mean Kane energy of 1 eV.", "The polarisations' onsets lie close together: their spread, from where one reaches 1 per μm to where all do, is 0.03 eV.", "Up to 9 eV, the mean ε₂, smoothed by 0.1 eV, has peaks of 0.89 at 2.4 eV and 3.2 at 3.7 eV.", "Light of 589 nm lies above the direct gap, so the index there is the real part of a complex one, which we haven't tested and which can change fast with the wavelength. The mean index doesn't rise from 656 nm to 486, where it is 2.29 and 2.18, so it has no Abbe number.", "Sunlight (AM1.5G) offers 17.3 mA/cm² above the band gap of 1.89 eV, of which a film 500 nm thick on a mirror, with no reflection at its front, absorbs 10.8 by direct transitions. With only the radiative loss of a perfect absorber with that gap, a film's efficiency would be 15.6%. That is as uncertain as the absorption near the edge.", "The shift exceeds the gap that it corrects, so the strength of the absorption near the edge is uncertain. Where that absorption is strong, the index is uncertain too, even at long wavelengths. In a magnet one shift for all transitions is crude, and those within an ion's own shell, which colour many such crystals, are missing.", "The remaining notes are on the crystal's structure and ground state.", "The crystal has moments on Cu, which has no U, and in our tests on such compounds the gap in r²SCAN+U was typically a third of HSE06's."]}, "run_times": {"this_property": ["HSE06 single point with band energies (20 atoms, 36 k-points, bands at 8 k-points, spin-polarised): 64 s on 16 vCPUs (AMD EPYC).", "r²SCAN+U single point with independent-particle optics (20 atoms, 144 k-points, 165 bands, k·p interpolation between the k-points, spin-polarised): 97 s on 16 vCPUs (AMD EPYC).", "r²SCAN+U single point with independent-particle optics (20 atoms, 144 k-points, 1 k-point for the optics, 28 empty bands, spin-polarised): 84 s on 16 vCPUs (AMD EPYC).", "Together these used 65 vCPU-minutes."]}}